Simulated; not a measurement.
{"formula": "La2Cu2O5", "space_group": "Pbam", "property": "magnetic ground state among collinear orders", "method": {"name": "r²SCAN", "program": "dft", "known_error": "On insulators without a U in our tests, it told rightly whether a magnet has a net moment or is an antiferromagnet in 124 of 135, missed measured ordered moments by 0.4 μB on average, and gave an order to 9 of 22 that really have none."}, "notes": ["The moments are spins alone, and a site's is that within a sphere whose radius is about 0.4 of its atom's shortest bond.", "A label such as O3 counts that element's sites, in the structure's order."], "caution": "Some of these results are doubtful; see the notes after them.", "structure": {"cell": {"a": 5.472, "b": 10.504, "c": 3.883}, "sites": [["La", "4g", 0.193, 0.1382, 0], ["Cu", "4h", 0.2056, 0.3945, 0.5], ["O", "2b", 0, 0, 0.5], ["O", "4g", 0.2135, 0.3964, 0], ["O", "4h", 0.0768, 0.7113, 0.5]], "relaxed_in": "r²SCAN", "starting_structure": "a measured one from the Crystallography Open Database"}, "values": {"magnetic_order": "antiferromagnetic", "kind_of_order_is_decided_in_this_method": true, "net_moment_μB_per_formula_unit": 0.0, "site_moments_μB": {"Cu": [0.51, -0.51], "O3": [0.09, -0.09]}, "list_of_orders": [{"order": "the ground state's order (spins opposed in all of the Cu–Cu pairs at 3.15 Å, all at 3.89 Å, all at 3.91 Å and none at 4.08 Å)", "energy_meV_per_magnetic_atom": -89}, {"order": "spins opposed in none of the Cu–Cu pairs at 3.15 Å, all at 3.89 Å, all at 3.91 Å and half at 4.08 Å", "energy_meV_per_magnetic_atom": -84}, {"order": "spins opposed in all of the Cu–Cu pairs at 3.15 Å, all at 3.89 Å, all at 3.91 Å and all at 4.08 Å", "energy_meV_per_magnetic_atom": -79}, {"order": "spins opposed in none of the Cu–Cu pairs at 3.15 Å, all at 3.89 Å, none at 3.91 Å and none at 4.08 Å", "energy_meV_per_magnetic_atom": -50}, {"order": "parallel spins (0.3 μB on Cu)", "energy_meV_per_magnetic_atom": 0}]}, "ground_state": {"method": "r²SCAN", "program": "dft", "energy_above_hull_meV_per_atom": 13}, "notes_on_the_results": {"notes": ["By their coarse meshes of k-points, the list's energies can be several meV off.", "Spins are opposed in all of the Cu–Cu pairs at 3.16 Å and in all at 3.88 Å. The pairs that O bridges at over 140° are Cu–O–Cu at 3.88 Å (177°) and 3.91 Å (180°), all opposed; and Cu–O–Cu at 4.09 Å (157°), all parallel.", "This is the lowest state found from 14 collinear starts. The list's distances and energies, per Cu, are from rougher runs with fewer k-points, on the structure relaxed from parallel spins. With the two compared states relaxed and with the full k-points, this state lies 92 meV per Cu below parallel spins. The list leaves out further states, from −46 up. In the list, the state at 0 is a metal.", "Without a U, the gap in r²SCAN of a compound with moments on an open d shell can be several times too narrow."]}}